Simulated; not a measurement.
{"formula": "La5IrSn2", "space_group": "Pbam", "property": "relaxed structure and formation energy", "method": {"name": "r²SCAN", "program": "dft", "known_error": "On alloys and other crystals with few anions or none in our tests, it missed measured formation enthalpies by 0.05 eV per atom and volumes by 1.5% on average. Its competing phases and elements may have used any of our builds. Put on one zero, their energies agreed within 0.13 meV per atom in nine of ten, but about one magnetic run in fifty ended in another state."}, "notes": ["A learned potential took the relaxation's first steps, and DFT finished it. No distortion of lower symmetry was looked for, except any that an order of spins or orbitals brings, so the crystal may be unstable against one.", "The values with spin–orbit coupling rest on a further run, with no atom moved. All the others leave it out.", "The hull is built from a list of measured and predicted phases of these elements, in the same method. Most of those were relaxed by a learned potential and then loosely by DFT, which in a few left the potential's cell as it was.", "In our tests the cohesive energies of 22 transition metals missed by 0.4 eV per atom on average, and a compound carries its elements' errors in proportion.", "The states at the Fermi level are averaged over about 0.1 eV.", "A label such as La1 counts that element's sites, in the structure's order.", "The formation energy is relative to double hcp La, fcc Ir and grey Sn.", "Our list of phases has no other structure of this formula, so none was compared.", "r²SCAN puts grey tin, the reference for Sn, about 0.1 eV per atom too far below white tin, the metal (against the real difference in Mehl et al., arXiv:2010.07168). So a metal's formation energy can be about 0.1 eV too high for each Sn atom, as our fit to measured intermetallics also finds, with a wide scatter. That changes its energy above the hull only where elemental Sn is a competing phase."], "values": {"formation_energy_eV_per_atom": -0.85, "energy_above_hull_meV_per_atom": 0, "cohesive_energy_eV_per_atom": 5.01, "band_gap_eV": 0.0, "states_at_fermi_level_per_eV_per_atom": 0.88, "unenhanced_sommerfeld_coefficient_mJ_per_K2_per_mol_of_atoms": 2.08, "density_g_per_cm3": 7.22, "volume_Å3_per_atom": 32.32, "magnetic_order": "none", "formation_energy_with_spin_orbit_eV_per_atom": -0.847, "band_gap_with_spin_orbit_eV": 0.0, "states_at_fermi_level_with_spin_orbit_per_eV_per_atom": 0.82, "dimensions_of_bonding": 3, "is_polar": false, "nearest_neighbours_Å": {"La–Ir": 2.73, "La–Sn": 3.32}, "neighbours": {"La1": "4 Sn at 3.32 Å and 8 La (4 at 3.64, 2 at 4.00 and 2 at 4.01 Å)", "La2": "1 Ir at 2.73 Å, 4 Sn at 3.44 Å and 4 La (2 at 3.99, 1 at 4.00 and 1 at 4.01 Å)", "La3": "2 Ir at 3.03 Å (106° apart), 3 Sn (1 at 3.47, 1 at 3.55 and 1 at 3.56 Å) and 5 La (2 at 3.64, 1 at 3.66 and 2 at 3.99 Å)", "Ir": "6 La (2 at 2.73 and 4 at 3.03 Å) [octahedron, uneven bonds, angles 74 to 106°]", "Sn": "9 La at 3.32 to 3.56 Å"}, "lowest_mixture_of_other_formulas": [{"formula": "La5Sn3", "space_group": "I4/mcm", "share_of_atoms": 0.444, "formation_energy_eV_per_atom": -0.832, "structure_is_from": "the Materials Project"}, {"formula": "La3IrSn", "space_group": "Pnma", "share_of_atoms": 0.417, "formation_energy_eV_per_atom": -0.85, "structure_is_by_analogy": true}, {"formula": "La7Ir3", "space_group": "Pnma", "share_of_atoms": 0.139, "formation_energy_eV_per_atom": -0.636, "structure_is_by_analogy": true}], "energy_above_that_mixture_meV_per_atom": -38}, "structure": {"cell": {"a": 8.429, "b": 12.715, "c": 4.825}, "sites": [["La", "2a", 0, 0, 0], ["La", "4g", 0.1286, 0.3027, 0], ["La", "4h", 0.1927, 0.5665, 0.5], ["Ir", "2c", 0, 0.5, 0], ["Sn", "4h", 0.083, 0.8291, 0.5]], "relaxed_in": "r²SCAN", "before_relaxation": {"source": "a calculated one from the Alexandria database", "space_group": "Pbam", "cell": {"a": 8.337, "b": 12.773, "c": 4.813}, "sites": [["La", "2a", 0, 0, 0], ["La", "4g", 0.1326, 0.2991, 0], ["La", "4h", 0.1895, 0.5655, 0.5], ["Ir", "2c", 0, 0.5, 0], ["Sn", "4h", 0.0808, 0.8296, 0.5]]}}, "notes_on_the_results": {"notes": ["No lower state came from starting with parallel or opposed spins. The first, coarse run had moments, which died in the relaxation."]}, "run_times": {"relaxation_and_ground_state": ["The learned potential PET-MAD, first guess at the structure, which DFT may not use (16 atoms): 14 s on 4 vCPUs (AMD EPYC).", "r²SCAN single point, 2 runs (16 atoms): 27 s (60 k-points, light settings) and 1.8 min (24 k-points, spin-polarised) on 4 vCPUs (AMD EPYC).", "r²SCAN single point, 11 runs (16 atoms): from 15 s to 34 s (both of those: 60 k-points, spin-polarised, light settings) on 16 vCPUs (AMD EPYC), summing to 3.5 min.", "r²SCAN relaxation, 2 runs (16 atoms, 72 k-points, spin-polarised, 8 steps): 96 s to 1.8 min each on 16 vCPUs (AMD EPYC).", "r²SCAN single point with band energies (16 atoms, 96 k-points, bands at 102 k-points): 45 s on 16 vCPUs (AMD EPYC).", "r²SCAN single point with density of states (16 atoms, 54 k-points, 432-point k-mesh for the density of states): 29 s on 16 vCPUs (AMD EPYC).", "r²SCAN+SOC single point with density of states (16 atoms, 54 k-points, 432-point k-mesh for the density of states): 1.8 min on 16 vCPUs (AMD EPYC).", "Together these used 2.8 vCPU-hours."]}}